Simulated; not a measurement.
{"formula": "HfTiN2Br2", "space_group": "Pmm2", "property": "refractive index and optical absorption", "method": {"name": "r²SCAN+rVV10 by independent particles, moved to HSE06's gap, without excitons, local fields, phonons or spin–orbit coupling", "program": "dft", "known_error": "In our tests on 54 crystals with direct gaps over 1.2 eV, it missed the refractive index measured below the gap by 3% on average, while Abbe numbers were about a quarter too high, and absorption near the edge was often only half the measured."}, "notes": ["Local fields would lower the index and the absorption most for light polarised perpendicular to its layers. In our tests on four layered semiconductors, that index less the one within the layers was 0.2 to 0.6 too high, so a large birefringence may be half the real one, and a small one many times too small or of the wrong sign.", "The onsets share the error of HSE06's gap. We have no test on such crystals, and in our tests on other compounds of early transition metals HSE06 was usually wider than the measured gap, mostly an edge of absorption, by 0.4 to 1.0 eV.", "The remaining notes are on the crystal's structure and ground state.", "The gap in r²SCAN+rVV10 is typically 20 to 30% too narrow, by our tests."], "caution": "Some of these results are doubtful; see the notes after them.", "structure": {"cell": {"a": 3.46, "b": 4.008, "c": 8.49}, "sites": [["Hf", "1a", 0, 0, 0], ["Ti", "1d", 0.5, 0.5, 0.1912], ["N", "1b", 0, 0.5, 0.0677], ["N", "1c", 0.5, 0, 0.1423], ["Br", "1b", 0, 0.5, 0.4234], ["Br", "1c", 0.5, 0, 0.7544]], "relaxed_in": "r²SCAN+rVV10", "starting_structure": "a calculated one from the Open Quantum Materials Database"}, "values": {"refractive_index_at_long_wavelengths": 2.46, "electronic_permittivity": 6.06, "refractive_index_at_589_nm": 2.79, "refractive_index_at_589_nm_by_polarisation": {"along a": 3.27, "along b": 2.79, "along c": 2.32}, "birefringence_at_long_wavelengths": 0.405, "birefringence_at_589_nm": 0.949, "abbe_number": null, "onset_of_direct_absorption_at_1_per_μm_eV": 2.06, "onset_above_band_gap_eV": 0.0, "onset_of_direct_absorption_at_10_per_μm_eV": 3.32, "direct_absorption_at_589_nm_per_μm": 4.1, "efficiency_of_an_ideal_solar_cell_0.5_μm_thick_by_direct_absorption_percent": 21.2}, "ground_state": {"method": "r²SCAN+rVV10", "program": "dft", "energy_above_hull_meV_per_atom": 37, "magnetic_order": "none"}, "notes_on_the_results": {"notes": ["Every transition is moved up by 0.76 eV, which makes the least direct gap 2.06 eV, as in HSE06. That is also its band gap.", "The transition across r²SCAN+rVV10's least direct gap, at Γ, is allowed: its Kane energy 2|p|²/m is 1.35 eV, as a mean over polarisations (4.0 along a, 0.00 along b and 0.00 along c).", "Some polarisation reaches 1 per μm at 2.06 eV, and at 3.34 eV all of them do, a spread of 1.28 eV. By axis, it is first reached at 2.06 eV along a, 2.46 eV along b and 3.34 eV along c.", "Up to 9 eV, the mean ε₂, smoothed by 0.1 eV, has peaks of 6.7 at 4.2 eV, 6.7 at 6.3 eV and 5.8 at 7.1 eV.", "Light of 589 nm lies above the direct gap, so the index there is the real part of a complex one, which we haven't tested and which can change fast with the wavelength. The mean index rises by 0.0744 from 656 to 486 nm, for an Abbe number of 24.0, which doesn't count, since the crystal absorbs at or near those wavelengths.", "The mean indices, the absorption, its onsets and the efficiency are from n and k averaged over the three principal polarisations, whose permittivities are the eigenvalues of the complex tensor. The electronic permittivity is the mean of those eigenvalues in the static limit, and so needn't be the mean index squared. At 589 nm the three polarisations have indices of 2.32, 2.79 and 3.27, and coefficients 4πk/λ of under 0.01, 0.02 and 12 per μm. Where the polarisations differ much, a real film or powder can be far from their mean, depending on its grains' size and orientation.", "Sunlight (AM1.5G) offers 13.3 mA/cm² above the band gap of 2.06 eV, of which a film 500 nm thick on a mirror, with no reflection at its front, absorbs 13.1. With only the radiative loss of a perfect absorber with that gap, a film's efficiency would be 21.2%."]}, "run_times": {"this_property": ["HSE06 single point with band energies (6 atoms, 120 k-points, bands at 1 k-point): 12 s on 16 vCPUs (Intel Xeon).", "r²SCAN+rVV10 single point with independent-particle optics (6 atoms, 144 k-points, 72-point k-mesh for the optics, 65 bands, k·p interpolation between the k-points): 43 s on 4 vCPUs (AMD EPYC).", "r²SCAN+rVV10 single point with independent-particle optics (6 atoms, 144 k-points, 1 k-point for the optics, 20 empty bands): 21 s on 4 vCPUs (AMD EPYC).", "Together these used 7.5 vCPU-minutes."]}}